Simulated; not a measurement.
{"formula": "YAu2Zn2Ga", "space_group": "P-3m1", "property": "Bader charges", "method": {"name": "r²SCAN, with Bader's analysis of the density", "program": "our DFT code", "known_error": "In our tests on over 100 crystals, our DFT code's and VASP's mean charges of an element differed by 0.01 e in the median, and by about 0.3 e at most, in perchlorates, where our DFT code's match a calculation with all the electrons."}, "notes": ["A Bader charge is not an oxidation state: in a salt it's usually smaller, and in an alloy it also counts how the atoms share the space.", "Our own script averages the atoms' charges, and gives any maximum of the density on a bond between two like atoms of a non-metal or metalloid to those atoms.", "Electrons between the atoms, as in an electride, count as an atom's unless the density has a maximum there.", "The values leave out spin–orbit coupling."], "structure": {"cell": {"a": 4.488, "c": 6.301}, "sites": [["Y", "1a", 0, 0, 0], ["Au", "2d", "1/3", "2/3", 0.2651], ["Zn", "2d", "1/3", "2/3", 0.715], ["Ga", "1b", 0, 0, 0.5]], "relaxed_in": "r²SCAN", "starting_structure": "a calculated one from the Alexandria database"}, "values": {"mean_charges_e": {"Y": 1.76, "Au": -1.18, "Zn": 0.24, "Ga": 0.12}, "mean_basin_volumes_Å3": {"Y": 15.0, "Au": 24.8, "Zn": 14.3, "Ga": 16.6}}, "ground_state": {"method": "r²SCAN", "program": "our DFT code", "energy_above_hull_meV_per_atom": 82, "magnetic_order": "none"}, "run_times": {"this_property": ["Our DFT code, r²SCAN single point with Bader charges (6 atoms, 972 k-points): 30 s on 4 vCPUs (Intel Xeon)."]}}